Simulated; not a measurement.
{"formula": "NiIr2Zn4", "space_group": "I4/mmm", "property": "electric field gradients and quadrupole couplings", "method": {"name": "r²SCAN", "program": "our DFT code", "known_error": "These runs use's own PAW data, which differ from the ground state's."}, "notes": ["The gradients are for atoms at rest. Vzz is the tensor's principal value of largest size. A coupling is the size of eQVzz/h, for the isotope's tabulated quadrupole moment Q (Stone, IAEA, INDC(NDS)-0833, 2021).", "Spin–orbit coupling is left out, which can move the gradients at and beside Ir. In our tests it moved some heavy elements' by next to nothing, and Bi's in Bi₂Se₃ by over half."], "caution": "Some of these results are doubtful; see the notes after them.", "values": {"sites": {"Ni": {"Vzz_1e21_V_per_m2": -2.0, "asymmetry": 0.0, "isotope": "61Ni", "quadrupole_coupling_size_MHz": 7.85, "highest_NQR_line_MHz": 3.92}, "Ir": {"Vzz_1e21_V_per_m2": -13.0, "asymmetry": 0.8, "Vzz_axis": "along c", "isotope": "191Ir", "quadrupole_coupling_size_MHz": 257, "highest_NQR_line_MHz": 142}, "Zn": {"Vzz_1e21_V_per_m2": 9.35, "asymmetry": 0.46, "isotope": "67Zn", "quadrupole_coupling_size_MHz": 27.6, "highest_NQR_line_MHz": 7.97}}}, "structure": {"cell": {"a": 5.802, "c": 5.967}, "sites": [["Ni", "2a", 0, 0, 0], ["Ir", "4c", 0, 0.5, 0], ["Zn", "8f", 0.25, 0.25, 0.25]], "relaxed_in": "r²SCAN", "starting_structure": "a calculated one from the Alexandria database"}, "ground_state": {"method": "r²SCAN", "program": "our DFT code", "energy_above_hull_meV_per_atom": 27, "magnetic_order": "none"}, "notes_on_the_results": {"notes": ["By Löwdin's projections in our DFT code, Ir's d orbitals hold 8.60 electrons, and dxy + dx²−y² − (dxz + dyz)/2 − dz² is +0.16, with z along the axis of Vzz. These counts move charge from anions to cations, so they compare only between sites with like neighbours, and to about 0.03 electron. A positive imbalance makes Vzz more positive, but uneven p orbitals, which aren't counted, often outweigh it.", "The gradient at Ir is less sure than the known error says.", "The gradient at Ni is less sure than the known error says. In our repeats of gradients over 0.3 × 10²¹ V/m² that passed our other checks, our DFT code's and VASP's sizes differed by over a quarter at 17 of 48 sites of Ni, against 4% of the sites of most other elements.", "At Ni and Zn, a coarser mesh of k-points may change the gradient by up to a quarter, or by 0.04 × 10²¹ V/m² where it is small.", "Where the asymmetry is near 1, Vzz's sign and axis say little."]}, "run_times": {"this_property": ["Our DFT code, r²SCAN single point with electric field gradients (7 atoms, 16×16×16 k-mesh): 59 s on 4 vCPUs (Intel Xeon).", "Our DFT code, r²SCAN single point with electric field gradients on a coarser k-mesh as a check (7 atoms, 1,944 k-points): 65 s on 4 vCPUs (Intel Xeon).", "Our DFT code, r²SCAN single point (7 atoms, 864 k-points): 12 s on 4 vCPUs (AMD EPYC).", "Together these used 9.1 vCPU-minutes."]}}